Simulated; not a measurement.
{"formula": "ZnSiP2", "space_group": "I-42d", "property": "the elastic constants, and the bulk, shear and Young's moduli", "method": {"name": "small strains, starting from the crystal as relaxed in PBEsol", "program": "our DFT code", "run_in": "PBEsol", "as_run": ["Our DFT code strained the relaxed crystal, in PBEsol."], "in_general": "The cell is strained slightly along each independent direction, its atoms are relaxed, and the elastic constants are read from the stresses, in the ground state's own method and magnetic order. The moduli are Hill's means for a dense polycrystal at 0 K. They say how a perfect crystal gives at first, and nothing of when it yields or breaks. Our DFT code, VASP or ABINIT gives the forces and stresses, and our own scripts fit the constants to them. Outside our DFT code they also relax the atoms, and they correct VASP's stress for its cutoff."}, "notes": ["Our DFT code strained the relaxed crystal, in PBEsol."], "structure": {"cell": {"a": 5.353, "c": 10.444}, "sites": [["Zn", "4a", 0, 0, 0], ["Si", "4b", 0, 0, 0.5], ["P", "8d", 0.2645, 0.25, 0.125]], "relaxed_in": "PBEsol", "starting_structure": "a calculated one from the Open Quantum Materials Database"}, "values": {"bulk_modulus_in_GPa": 93, "shear_modulus_in_GPa": 55, "Young's_modulus_in_GPa": 139}, "notes_on_the_results": {"notes": ["Elastic constants in GPa (atoms relaxed under strains of about 1%, x along a and y in the plane of a and b): C₁₁ = 144, C₁₂ = 64.4, C₁₃ = 68.7, C₃₃ = 142, C₄₄ = 71.7, C₆₆ = 70.2.", "A polycrystal, by Hill's mean: bulk modulus 92.7 GPa, shear modulus 55.4 GPa, Young's modulus 139 GPa, Poisson's ratio 0.25."]}, "run_times": {"this_calculation": ["Our DFT code, PBEsol relaxation in a fixed cell for the elastic constants, 4 runs (8 atoms, 147 k-points, 5 steps): 11 to 19 s each on 4 vCPUs (AMD EPYC), summing to 62 s."]}}